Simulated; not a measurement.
{"series": "The residual resistivity of Ni2Al3 (D513) with Al on sites of Ni", "what_changes": "their number", "about": "These values are gathered from the members' own records, and the series may have further members that aren't given here. A pair of members is compared in the methods that have both. The methods disagree on it if two put it in opposite orders, each by more than any stated margin, and it's otherwise too close to tell if one is within that margin. Signs are counted likewise. A percentage is null where the mean size is within the margin. Agreement between methods doesn't show that they're right.", "quantities": [{"quantity": "the residual resistivity, in µΩ·cm", "methods_and_checks": ["The Kubo–Greenwood formula on plane-wave DFT in VASP, with our own extrapolation from an added scattering rate η to none, in three random supercells of about 200 sites, with their atoms at rest after relaxations by a learned potential and then PBEsol. The cells' scatter leaves a value unsure by several per cent or more, in all the methods alike, so close members' order is unsure. We didn't calculate whether a crystal would hold so much disorder. We compared about 680 of our results with about 3 defects for each 100 sites, in PBEsol, with the dilute limit by another method and program, which they needn't match exactly. In hosts with ample carriers, about 530 defects with no spin gave a median of 0.99 times that limit, with four fifths between 0.78 and 1.22 times, and all between 0.3 and 2.5. Another 70 weak scatterers, whose limit is under 5 µΩ·cm, gave 0.8 to 2.3 times, and 34 that were run with spin 0.2 to 1.9. In semimetals and other hosts with few carriers, 46 gave 0.1 to 3.3 times. That leaves out the cases that we call unresolved and ten whose guests lay in another place, and no larger amount was compared. The functionals share these errors, so their spread is no bound on them. This method narrowly passed its lab check on crystals. r²SCAN (or PBEsol, for three with moments) was off by a factor of 1.32 on average, where our limit for passing is 1.35, against the measured residual resistivities of 21 crystals with 2 to 26% of vacancies or solutes. It gave 0.6 to 1.3 times the measured value, but 3.5 times for one nitride whose perfect crystal is unstable. It put in the right order all ten pairs that differ only in amount, and whose measured values differ by over 20%. None had interstitials or exchanged atoms, and none was of NiAl, TiN, Ru, Mo, Rh or Ir."], "members": [{"member": "3.0 for each 100 of all its sites, which is 8% of its Ni sites", "note": "In r²SCAN, PBEsol and LDA a higher range of η moves the value by over 20%.", "r²SCAN": 16.1, "PBEsol": 15.5, "LDA": 15.3}, {"member": "6.0 for each 100 of all its sites, which is 15% of its Ni sites", "r²SCAN": 36.1, "PBEsol": 33.5, "LDA": 33.0}, {"member": "12.0 for each 100 of all its sites, which is 30% of its Ni sites", "note": "In the relaxation up to 12 of a cell's atoms on sites moved by over 0.6 Å, so many of its defects may have changed their form, and the name says only how they began.", "r²SCAN": 80.8, "PBEsol": 72.0, "LDA": 71.0}], "agreement": {"margin": 2.0, "all methods": {"on_each_member's_sign": {"agree": 3, "disagree": 0}, "on_each_pair's_order": {"agree": 3, "disagree": 0}}, "PBEsol against r²SCAN": {"on_each_member's_sign": {"agree": 3, "disagree": 0}, "on_each_pair's_order": {"agree": 3, "disagree": 0}, "mean_difference": -4.0, "mean_absolute_difference_as_percent_of_the_mean_size": 9.0, "mean_absolute_difference_in_changes_between_members_as_percent_of_their_mean_size": 12.7}, "LDA against r²SCAN": {"on_each_member's_sign": {"agree": 3, "disagree": 0}, "on_each_pair's_order": {"agree": 3, "disagree": 0}, "mean_difference": -4.57, "mean_absolute_difference_as_percent_of_the_mean_size": 10.3, "mean_absolute_difference_in_changes_between_members_as_percent_of_their_mean_size": 13.9}}}]}